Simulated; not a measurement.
{"material": "amorphous Zn₆₅W₂₀Ga₁₅ oxide", "nominal_atomic_percent": {"Ga": 6.06, "O": 59.6, "W": 8.08, "Zn": 26.26}, "how_its_cells_were_made": "The learned potential PET-MAD-S 1.6 cooled 6 melts of about 99 atoms (starting temperature 3200 to 4000 K) at 71 to 89 K/ps, with its pressure corrected to DFT's, to 45% of their starting temperature, and then to 300 K in a few ps. VASP, in r²SCAN+rVV10 without spin, then relaxed each glass's atoms and volume at 0 K. Springs kept the hot anions from pairing. So fast a quench leaves more disorder than a real glass has, and the composition may really crystallise or unmix.", "cell": "Number 6 of 6. One cell's values scatter about the glass's.", "atoms_in_the_cell": {"Ga": 6, "O": 59, "W": 8, "Zn": 26}, "structure": {"method": "A learned potential's quench, last relaxed in r²SCAN+rVV10 by our DFT code.", "cubic_cell_side_angstrom": 10.796, "positions_angstrom": {"Ga": [[10.77, 2.03, 2.65], [0.48, 10.27, 7.09], [5.21, 3.85, 8.12], [6.45, 0.2, 5.45], [8.89, 0.81, 0.35], [7.33, 1.85, 2.7]], "O": [[9.75, 8.68, 3.63], [8.37, 2.43, 8.37], [7.72, 4.64, 0.55], [1.83, 7.56, 4.02], [9.95, 7.34, 6.46], [6.35, 8.04, 10.24], [3.95, 8.5, 7.35], [7.22, 1.48, 0.86], [4.06, 10.07, 9.61], [7.01, 10.59, 8.31], [7.28, 9.26, 5.22], [2.06, 1.46, 10.47], [7.81, 1.22, 6.12], [7.88, 6.59, 4.32], [8.88, 7.02, 1.24], [0.83, 8.65, 8.15], [0.9, 5.09, 5.75], [2.24, 4.31, 10.68], [2.17, 0.31, 7.64], [4.45, 8.67, 2.04], [5.99, 6.06, 2.39], [4.54, 7.01, 4.74], [3.6, 9.61, 4.12], [10.31, 1.96, 0.76], [4.7, 3.4, 1.37], [1.56, 9.25, 0.97], [8.77, 3.96, 5.6], [10.41, 1.22, 6.88], [2.61, 3.07, 6.58], [4.8, 2.36, 9.14], [3.01, 1.9, 4.24], [9.49, 0.38, 9.46], [3.16, 7.34, 10.13], [4.84, 0.37, 6.34], [6.93, 4.62, 8.49], [5.59, 3.31, 6.38], [8.91, 8.09, 9.21], [0.4, 6.84, 10.07], [0.67, 6.08, 1.79], [7.09, 8.73, 2.44], [9.47, 4.57, 2.79], [9.33, 9.86, 7.1], [1.26, 9.76, 5.52], [9.04, 1.72, 3.35], [0.5, 3.05, 8.95], [6.21, 0.71, 3.68], [2.9, 4.53, 3.9], [9.71, 5.56, 8.26], [0.75, 0.4, 2.82], [4.17, 0.77, 1.4], [1.45, 3.07, 1.9], [10.18, 4.39, 10.75], [3.29, 6.54, 2.03], [4.21, 5.38, 7.94], [9.06, 9.96, 1.05], [6.5, 7.54, 7.51], [5.24, 5.5, 10.64], [6.76, 3.58, 2.92], [0.44, 2.74, 4.45]], "W": [[8.0, 8.29, 3.84], [10.34, 7.29, 8.6], [6.06, 4.71, 1.33], [3.52, 7.72, 3.48], [1.83, 3.74, 5.07], [9.81, 5.51, 1.34], [1.05, 2.88, 10.63], [8.55, 0.61, 7.93]], "Zn": [[4.77, 6.86, 6.73], [9.47, 2.04, 5.26], [8.66, 4.13, 9.4], [2.9, 10.45, 0.41], [5.28, 1.81, 0.14], [7.89, 4.65, 4.01], [4.76, 7.62, 0.47], [9.83, 5.36, 6.28], [3.35, 2.27, 2.36], [2.05, 0.14, 4.11], [5.0, 10.37, 2.7], [3.97, 0.78, 8.39], [2.73, 8.72, 8.85], [5.58, 9.08, 8.64], [3.39, 5.49, 9.66], [0.31, 8.13, 5.07], [2.31, 4.88, 1.98], [6.53, 6.39, 9.13], [7.94, 8.56, 0.37], [7.44, 3.35, 6.83], [1.76, 7.41, 0.7], [10.77, 9.74, 1.86], [1.28, 2.03, 7.57], [3.33, 9.8, 6.13], [4.37, 2.15, 5.57], [8.14, 8.29, 6.96]]}}, "density": {"method": "The volume that VASP's r²SCAN+rVV10 gave after the learned potential's quench.", "known_error": "It was 4% from the measured density (root mean square) in 45 oxide glasses and dense films.", "g_per_cm3": 5.98}, "thermal_conductivity": {"method": "Calculated by the harmonic theory of Allen and Feldman, in r²SCAN+rVV10 without spin, by our plane-wave PAW DFT code. That relaxed the cell's atoms again at its volume, to 0.003 eV/Å, and found its force constants by perturbation theory, at 500 eV and Γ. They were interpolated to 4×4×4 wavevectors, with the long-ranged forces of the Born charges. A mode's diffusivity sums its couplings to the others by the heat flux, and we gave that sum's delta function a Gaussian's standard deviation of 0.94 meV, which is four spacings of the lower half of the modes. The modes have Bose–Einstein statistics, and the structure is frozen at every temperature. Anharmonicity, the long free paths of sound waves, any electrons' heat and a film's interfaces are left out.", "known_error": "It usually reads low, and it failed its check on films. For about 55 bulk oxide glasses at room temperature, it gave a median 0.8 of the measured value, and 0.65 to 1.1 for eight in ten. About a quarter of those were measured as diffusivities, which we multiplied by our own heat capacities. For 19 oxide and nitride films the median was 0.8 too, but that range was 0.5 to 1.6, and it predicted the changes between one laboratory's films no better than assuming none. In–Zn and In–Ga–Zn oxides read 0.45 to 0.75, and no oxide of Hf or Zr could be checked. Other temperatures are nearly unchecked, and the cold values can be much lower still, as Si₃N₄'s was at 100 K.", "at_300_k_w_per_m_k": 0.641, "along_x_y_and_z_at_300_k_w_per_m_k": [0.653, 0.648, 0.623], "by_temperature_w_per_m_k": {"100 K": 0.389, "150 K": 0.496, "200 K": 0.564, "250 K": 0.61, "300 K": 0.641, "400 K": 0.681, "500 K": 0.702, "600 K": 0.715}}, "dielectric_response": {"method": "Perturbation theory in r²SCAN+rVV10 by our DFT code, on a shifted 2×2×2 mesh, with the ions' part from the harmonic modes at Γ. One soft mode can dominate that part in a cell.", "known_error": "These weren't themselves checked against measurements. In 356 oxide cells both constants were a median 2% above those of a method in VASP, whose static constant erred by about 25% against measured oxides. That one was 1.6 to 1.8 times too high for five of nine films with much La or Zr, and only 0.4 to 0.6 of the four highest measured constants, those of Nb₂O₅, SrTa₂O₆, LaLuO₃ and a bismuth borate.", "electronic_dielectric_constant": 3.93, "static_dielectric_constant": 13.2, "mean_born_charges_e": {"Ga": 2.98, "O": -1.97, "W": 5.05, "Zn": 2.24}}, "run_times": ["r²SCAN+rVV10 relaxation, perturbation theory with a field and Allen–Feldman sums in our DFT code (99 atoms): 623 s on 16 vCPUs (AMD EPYC)."]}